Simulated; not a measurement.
{"formula": "Cd5OS4", "space_group": "I-4m2", "property": "point defect", "of": {"defect": "Cd on S's site", "site": ["S", "4f", 0, 0.5, 0.6627]}, "method": {"name": "DD-RSH-CAM supercell at one k-point, with the atoms held where r²SCAN left them after a search in PBEsol, and corrected for its size", "program": "VASP 6.6.1, with our DFT code for the band gap and the permittivities, and pydefect 0.10.1 for the correction"}, "notes": ["Only the nearest neighbours are listed, so longer bonds may be left out.", "In our tests on nine oxides of Zn, Cd or main-group metals, DD-RSH-CAM's gap was always wider than the measured one, by 0.7 eV on average. So this gap may be too wide, and levels may lie nearer one edge or both than is given.", "The remaining notes are on the crystal's structure and ground state.", "The gap of an oxide of Zn, Cd, In or tetravalent Sn in r²SCAN is often half the real one."], "caution": "Some of these results are doubtful; see the notes after them.", "values": {"host_band_gap_eV": 2.27}, "structure": {"cell": {"a": 4.093, "c": 27.639}, "sites": [["Cd", "2a", 0, 0, 0], ["Cd", "4e", 0, 0, 0.2165], ["Cd", "4e", 0, 0, 0.3913], ["O", "2c", 0, 0.5, 0.25], ["S", "4f", 0, 0.5, 0.0543], ["S", "4f", 0, 0.5, 0.6627]], "relaxed_in": "r²SCAN", "starting_structure": "a calculated one, made by putting other elements into a structure from the Materials Project or the Crystallography Open Database and relaxing it with the learned potential PET-OMat"}, "ground_state": {"method": "r²SCAN", "program": "our DFT code", "energy_above_hull_meV_per_atom": 48, "magnetic_order": "none"}, "notes_on_the_results": {"notes": ["Charges from +2 to −4 were calculated, in a supercell of 90 atoms whose images lie 12.3 Å apart. There, at one mean-value k-point, away from Γ, VASP relaxed 27 defect structures with PBEsol, and then, with r²SCAN, the best at each charge that the defect held. A relaxation stops, often at its first step in the second functional, once it is predicted to gain under 4 meV more in the first or 8 meV in the second, and that gain is counted. One that runs out of steps may have up to 50 meV left. The size correction (after Kumagai and Oba) uses a static permittivity of 9.7 to 10.2 by axis. Of two sites it is on the one that is lowest at a charge of −4, by 0.44 eV in PBEsol. Its other charges were started only there, and on another site its levels may differ.", "VASP then ran DD-RSH-CAM on two of the defect's structures and on the perfect cell, with the atoms held. Those are the states that were stable in r²SCAN or might become so, and the hybrid hasn't tested any other charge. The valence-band top is the perfect cell's highest level, moved by r²SCAN's step from its k-point to the true top, and the gap of 2.3 eV is DD-RSH-CAM's by our DFT code. DD-RSH-CAM's share of exact exchange falls from 100% at short range to 18% at long range, which is the inverse of the crystal's electronic permittivity, and is half way between at 0.4 Å.", "As the Fermi level rises through the gap, the defect's charge seems to go from +2 to +1, then 0. (+2/+1) isn't settled: at a charge of +1, the search for a trapped electron found only one that has at most a quarter of its orbital on any one atom, and whose depth this method can't give. Whatever that state's energy, the charges +2 and 0 cross 2.20 eV above the valence-band top and 0.07 eV below the conduction-band bottom. (+1/0) isn't settled: at a charge of +1, the search for a trapped electron found only one that has at most a quarter of its orbital on any one atom, and whose depth this method can't give. The charge of 0 may not be stable at all, since the state at a charge of +1 may lie lower. No negative state was found to be stable in the gap.", "Counting from the valence-band top, the study from r²SCAN's energies, in HSE06's gap of 1.7 eV, has (+2/0) unsettled at 1.64 eV. Not all of that study's levels are settled.", "At a charge of 0, it has 4 Cd at 2.73 to 2.79 Å, where S had 4 Cd at 2.53 Å. At a charge of +2, it has 4 Cd at 3.00 Å, where S had 4 Cd at 2.53 Å.", "The study in r²SCAN has these doubts, which the hybrid hasn't tested. A separate search, for the crystal's doping limits, found this defect lower, with a formation energy at the valence-band top of −1.46 eV at a charge of +4 and −1.33 eV at +3, though perhaps on another site. So a stable charge or a level may be missing or wrong here."], "on_the_method": {"known_error": "This sort of defect wasn't checked systematically, but donors' levels deeper than 0.1 eV were 0.4 eV from measured ones on average, and anion vacancies' 0.2 eV."}}, "run_times": {"this_property": ["Our DFT code, r²SCAN DFPT permittivity and Born charges with their ground state (10 atoms, 128 k-points, further k-points of its own for the field's response): 92 s on 16 vCPUs (AMD EPYC).", "Our DFT code, RPA@r²SCAN dielectric matrix at one q-point with its ground state (10 atoms, 9 k-points, 966 empty bands, 150 eV screening cutoff): 39 s on 16 vCPUs (AMD EPYC).", "Our DFT code, DD-RSH-CAM single point (10 atoms, 81 k-points): 76 s on 16 vCPUs (AMD EPYC).", "Our DFT code, DD-RSH-CAM's screened stand-in single point with band energies (10 atoms, 81 k-points, bands at 1 k-point): 3.0 min on 16 vCPUs (AMD EPYC).", "Our DFT code, r²SCAN single point (10 atoms, 49 k-points): 9 s on 4 vCPUs (AMD EPYC).", "Our DFT code, HSE06 single point with band energies (10 atoms, 81 k-points, bands at 1 k-point): 65 s on 16 vCPUs (AMD EPYC).", "Our DFT code, r²SCAN single point with band energies (10 atoms, 147 k-points, bands at 4 k-points): 14 s on 4 vCPUs (AMD EPYC).", "Our DFT code, r²SCAN DFPT Γ-point phonons, permittivity and Born charges with their ground state (10 atoms, 128 k-points, further k-points of its own for the field's response): 92 s on 16 vCPUs (AMD EPYC).", "pydefect, finite-size charge corrections, 37 runs: 2 to 7 s each on 4 vCPUs (AMD EPYC), summing to 2.0 min.", "Its runs, timed or not, include those on the perfect crystal, and the semilocal search for the defect's structures."]}}